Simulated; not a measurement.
{"series": "on bare Al(111): BL₃ dissociates at its bond to L", "what_changes": "the ligand L", "about": "These values are gathered from the members' own records, and the series may have further members that aren't given here. A pair of members is compared in the methods that have both. The methods disagree on it if two put it in opposite orders, each by more than any stated margin, and it's otherwise too close to tell if one is within that margin. Signs are counted likewise. A percentage is null where the mean size is within the margin. Agreement between methods doesn't show that they're right.", "quantities": [{"quantity": "the barrier from the lowest earlier minimum on the surface to the saddle, in eV", "methods_and_checks": ["Plane-wave PAW DFT on slabs in the DFT code, with no zero-point terms. A learned potential proposed the structures, r²SCAN+rVV10 converged them, and any other method is a single point on those. This sort of step missed our check against measurements. Against 10 barriers from the gas to the dissociation of H₂, CH₄ and NH₃ on elemental metals, derived from experiments, r²SCAN+rVV10 was off by 0.34 eV on average (55% of their mean size), and too low in 9. Of 24 differences over 0.3 eV between those cases, r²SCAN+rVV10 had the right sign in 24, and was off by 0.26 eV (35%) on average. Most of the references are for a rigid face, where ours relaxes. That of H₂ on Ru is on the way in from the gas, where ours is a later saddle. No precursor was checked. RPBE has no dispersion term, so can put a state that dispersion binds, as it does a large adsorbed molecule, far too high. The methods' agreement is therefore also counted without it."], "members": [{"member": "Cl", "r²SCAN+rVV10": 0.06, "rev-vdW-DF2": 0.06, "RPBE": 0.04}, {"member": "H (monomer)", "r²SCAN+rVV10": 1.28, "rev-vdW-DF2": 1.18, "RPBE": 1.22}], "agreement": {"margin": 0.03, "all methods but RPBE": {"on_each_member's_sign": {"agree": 2, "disagree": 0}, "on_each_pair's_order": {"agree": 1, "disagree": 0}}, "all methods": {"on_each_member's_sign": {"agree": 2, "disagree": 0}, "on_each_pair's_order": {"agree": 1, "disagree": 0}}, "rev-vdW-DF2 against r²SCAN+rVV10": {"on_each_member's_sign": {"agree": 2, "disagree": 0}, "on_each_pair's_order": {"agree": 1, "disagree": 0}, "mean_difference": -0.05, "mean_absolute_difference_as_percent_of_the_mean_size": 7.5, "mean_absolute_difference_in_changes_between_members_as_percent_of_their_mean_size": 8.2}, "RPBE against r²SCAN+rVV10": {"on_each_member's_sign": {"agree": 2, "disagree": 0}, "on_each_pair's_order": {"agree": 1, "disagree": 0}, "mean_difference": -0.04, "mean_absolute_difference_as_percent_of_the_mean_size": 6.0, "mean_absolute_difference_in_changes_between_members_as_percent_of_their_mean_size": 3.3}}}, {"quantity": "the largest rise on the whole way from the reactants to the products, any desorption included, in eV", "methods_and_checks": ["Plane-wave PAW DFT on slabs in the DFT code, with no zero-point terms. A learned potential proposed the structures, r²SCAN+rVV10 converged them, and any other method is a single point on those. This sort of step missed our check against measurements. Against 10 barriers from the gas to the dissociation of H₂, CH₄ and NH₃ on elemental metals, derived from experiments, r²SCAN+rVV10 was off by 0.34 eV on average (55% of their mean size), and too low in 9. Of 24 differences over 0.3 eV between those cases, r²SCAN+rVV10 had the right sign in 24, and was off by 0.26 eV (35%) on average. Most of the references are for a rigid face, where ours relaxes. That of H₂ on Ru is on the way in from the gas, where ours is a later saddle. No precursor was checked. RPBE has no dispersion term, so can put a state that dispersion binds, as it does a large adsorbed molecule, far too high. The methods' agreement is therefore also counted without it."], "members": [{"member": "Cl", "r²SCAN+rVV10": 0.06, "rev-vdW-DF2": 0.06, "RPBE": 0.33}, {"member": "H (monomer)", "r²SCAN+rVV10": 1.28, "rev-vdW-DF2": 1.18, "RPBE": 1.22}], "agreement": {"margin": 0.03, "all methods but RPBE": {"on_each_member's_sign": {"agree": 2, "disagree": 0}, "on_each_pair's_order": {"agree": 1, "disagree": 0}}, "all methods": {"on_each_member's_sign": {"agree": 2, "disagree": 0}, "on_each_pair's_order": {"agree": 1, "disagree": 0}}, "rev-vdW-DF2 against r²SCAN+rVV10": {"on_each_member's_sign": {"agree": 2, "disagree": 0}, "on_each_pair's_order": {"agree": 1, "disagree": 0}, "mean_difference": -0.05, "mean_absolute_difference_as_percent_of_the_mean_size": 7.5, "mean_absolute_difference_in_changes_between_members_as_percent_of_their_mean_size": 8.2}, "RPBE against r²SCAN+rVV10": {"on_each_member's_sign": {"agree": 2, "disagree": 0}, "on_each_pair's_order": {"agree": 1, "disagree": 0}, "mean_difference": 0.105, "mean_absolute_difference_as_percent_of_the_mean_size": 24.6, "mean_absolute_difference_in_changes_between_members_as_percent_of_their_mean_size": 27.0}}}, {"quantity": "the saddle's energy from the gas, in eV", "methods_and_checks": ["Plane-wave PAW DFT on slabs in the DFT code, with no zero-point terms. A learned potential proposed the structures, r²SCAN+rVV10 converged them, and any other method is a single point on those. This sort of step missed our check against measurements. Against 10 barriers from the gas to the dissociation of H₂, CH₄ and NH₃ on elemental metals, derived from experiments, r²SCAN+rVV10 was off by 0.34 eV on average (55% of their mean size), and too low in 9. Of 24 differences over 0.3 eV between those cases, r²SCAN+rVV10 had the right sign in 24, and was off by 0.26 eV (35%) on average. Most of the references are for a rigid face, where ours relaxes. That of H₂ on Ru is on the way in from the gas, where ours is a later saddle. No precursor was checked. RPBE has no dispersion term, so can put a state that dispersion binds, as it does a large adsorbed molecule, far too high. The methods' agreement is therefore also counted without it."], "members": [{"member": "Cl", "r²SCAN+rVV10": -0.45, "rev-vdW-DF2": -0.55, "RPBE": 0.33}, {"member": "H (monomer)", "r²SCAN+rVV10": -0.33, "rev-vdW-DF2": -0.28, "RPBE": 0.15}], "agreement": {"margin": 0.03, "all methods but RPBE": {"on_each_member's_sign": {"agree": 2, "disagree": 0}, "on_each_pair's_order": {"agree": 1, "disagree": 0}}, "all methods": {"on_each_member's_sign": {"agree": 0, "disagree": 2}, "on_each_pair's_order": {"agree": 0, "disagree": 1}}, "rev-vdW-DF2 against r²SCAN+rVV10": {"on_each_member's_sign": {"agree": 2, "disagree": 0}, "on_each_pair's_order": {"agree": 1, "disagree": 0}, "mean_difference": -0.025, "mean_absolute_difference_as_percent_of_the_mean_size": 19.2, "mean_absolute_difference_in_changes_between_members_as_percent_of_their_mean_size": 125.0}, "RPBE against r²SCAN+rVV10": {"on_each_member's_sign": {"agree": 0, "disagree": 2}, "on_each_pair's_order": {"agree": 0, "disagree": 1}, "mean_difference": 0.63, "mean_absolute_difference_as_percent_of_the_mean_size": 161.5, "mean_absolute_difference_in_changes_between_members_as_percent_of_their_mean_size": 250.0}}}, {"quantity": "the adsorption energy, in eV", "methods_and_checks": ["Plane-wave PAW DFT on slabs in the DFT code, with no zero-point terms. A learned potential proposed the structures, r²SCAN+rVV10 converged them, and any other method is a single point on those. This sort of step missed our check against measurements. Against 10 barriers from the gas to the dissociation of H₂, CH₄ and NH₃ on elemental metals, derived from experiments, r²SCAN+rVV10 was off by 0.34 eV on average (55% of their mean size), and too low in 9. Of 24 differences over 0.3 eV between those cases, r²SCAN+rVV10 had the right sign in 24, and was off by 0.26 eV (35%) on average. Most of the references are for a rigid face, where ours relaxes. That of H₂ on Ru is on the way in from the gas, where ours is a later saddle. No precursor was checked. RPBE has no dispersion term, so can put a state that dispersion binds, as it does a large adsorbed molecule, far too high. The methods' agreement is therefore also counted without it."], "members": [{"member": "Cl", "r²SCAN+rVV10": -0.51, "rev-vdW-DF2": -0.61, "RPBE": 0.3}, {"member": "H (monomer)", "r²SCAN+rVV10": -1.6, "rev-vdW-DF2": -1.46, "RPBE": -1.07}], "agreement": {"margin": 0.03, "all methods but RPBE": {"on_each_member's_sign": {"agree": 2, "disagree": 0}, "on_each_pair's_order": {"agree": 1, "disagree": 0}}, "all methods": {"on_each_member's_sign": {"agree": 1, "disagree": 1}, "on_each_pair's_order": {"agree": 1, "disagree": 0}}, "rev-vdW-DF2 against r²SCAN+rVV10": {"on_each_member's_sign": {"agree": 2, "disagree": 0}, "on_each_pair's_order": {"agree": 1, "disagree": 0}, "mean_difference": 0.02, "mean_absolute_difference_as_percent_of_the_mean_size": 11.4, "mean_absolute_difference_in_changes_between_members_as_percent_of_their_mean_size": 22.0}, "RPBE against r²SCAN+rVV10": {"on_each_member's_sign": {"agree": 1, "disagree": 1}, "on_each_pair's_order": {"agree": 1, "disagree": 0}, "mean_difference": 0.67, "mean_absolute_difference_as_percent_of_the_mean_size": 63.5, "mean_absolute_difference_in_changes_between_members_as_percent_of_their_mean_size": 25.7}}}, {"quantity": "the reaction energy, in eV", "methods_and_checks": ["Plane-wave PAW DFT on slabs in the DFT code, with no zero-point terms. A learned potential proposed the structures, r²SCAN+rVV10 converged them, and any other method is a single point on those. This sort of step missed our check against measurements. Against 10 barriers from the gas to the dissociation of H₂, CH₄ and NH₃ on elemental metals, derived from experiments, r²SCAN+rVV10 was off by 0.34 eV on average (55% of their mean size), and too low in 9. Of 24 differences over 0.3 eV between those cases, r²SCAN+rVV10 had the right sign in 24, and was off by 0.26 eV (35%) on average. Most of the references are for a rigid face, where ours relaxes. That of H₂ on Ru is on the way in from the gas, where ours is a later saddle. No precursor was checked. RPBE has no dispersion term, so can put a state that dispersion binds, as it does a large adsorbed molecule, far too high. The methods' agreement is therefore also counted without it."], "members": [{"member": "Cl", "r²SCAN+rVV10": -0.8, "rev-vdW-DF2": -0.89, "RPBE": 0.01}, {"member": "H (monomer)", "r²SCAN+rVV10": -0.74, "rev-vdW-DF2": -0.66, "RPBE": -0.19}], "agreement": {"margin": 0.03, "all methods but RPBE": {"on_each_member's_sign": {"agree": 2, "disagree": 0}, "on_each_pair's_order": {"agree": 1, "disagree": 0}}, "all methods": {"on_each_member's_sign": {"agree": 1, "disagree": 0, "too_close_to_tell": 1}, "on_each_pair's_order": {"agree": 0, "disagree": 1}}, "rev-vdW-DF2 against r²SCAN+rVV10": {"on_each_member's_sign": {"agree": 2, "disagree": 0}, "on_each_pair's_order": {"agree": 1, "disagree": 0}, "mean_difference": -0.005, "mean_absolute_difference_as_percent_of_the_mean_size": 11.0, "mean_absolute_difference_in_changes_between_members_as_percent_of_their_mean_size": 283.3}, "RPBE against r²SCAN+rVV10": {"on_each_member's_sign": {"agree": 1, "disagree": 0, "too_close_to_tell": 1}, "on_each_pair's_order": {"agree": 0, "disagree": 1}, "mean_difference": 0.68, "mean_absolute_difference_as_percent_of_the_mean_size": 88.3, "mean_absolute_difference_in_changes_between_members_as_percent_of_their_mean_size": 433.3}}}]}